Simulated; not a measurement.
{"formula": "LaNiCu11", "space_group": "C2/m", "property": "optical response and colour of a metal", "method": {"name": "r²SCAN", "program": "dft", "known_error": "In our tests on 21 metals, its reflectance near 633 nm missed the measured one by 4 percentage points in the median, but by 19 to 28 in copper, TiN and AuAl₂, and in an earlier test by 38 in VN."}, "notes": ["The spectrum is that of independent particles, without local fields or spin–orbit coupling. The free electrons' damping isn't calculated, but taken as 0.1 eV. The transitions between bands are smeared by 0.1 eV, and their lifetimes, which would smooth peaks and dips, are left out.", "A reflectance is a flat surface's at normal incidence, and the colour is that of its mirror reflection in daylight. They and ε are means over polarisations. The film is free-standing and has that mean ε, and the sunlight is AM1.5G. The sphere is far smaller than the wavelength, and a value for a range is a mean over photon energy.", "r²SCAN puts the filled d bands of Cu too high, so any transitions from them begin too low, in a true metal by some tenths of an eV. r²SCAN misplaces the f levels of La, so the transitions from or to them are unreliable.", "The lowest plasmon is taken as the first energy at which ε₁ rises through zero with an ε₂ under 2, or under 5 if that zero is sharp. The strongest peak of energy loss can lie far higher. Over 8 eV ε₁ often grazes zero, so the plasmon can be many eV wide, and another zero could have counted. Its energy hasn't been tested against measurement."], "values": {"unscreened_plasma_energy_of_free_electrons_eV": 4.19, "least_unscreened_plasma_energy_over_polarisations_eV": 3.4, "polarisation_of_plasmon_and_onset": "in the direction in which the crystal conducts best", "lowest_plasmon_eV": 8.54, "interband_onset_eV": null, "reflectance_percent": {"450 nm": 53, "550 nm": 63, "633 nm": 66, "650 nm": 66}, "permittivity_at_633_nm": {"ε1": -10, "ε2": 18}, "interband_ε2": {"0.5 eV": 113, "0.75 eV": 70, "1 eV": 45, "1.25 eV": 36, "1.5 eV": 28, "2 eV": 17, "3 eV": 13, "5 eV": 5.7}, "plasmonic_quality_−ε1/ε2_at_633_nm": 0.58, "colour_CIELAB": {"L*": 83, "a*": 0, "b*": 8, "C*": 8}, "sunlight_absorbed_by_an_opaque_piece_percent": 32, "daylight_through_a_10_nm_film_percent": 26, "width_of_hyperbolic_range_eV": 0.0, "absorption_of_a_small_sphere_in_water_um2_per_um3": {"400 to 700 nm": 18, "700 to 1350 nm": 3.8}, "mean_interband_ε2_from_800_to_2500_nm": 53}, "structure": {"cell": {"a": 4.821, "b": 12.006, "c": 6.374, "beta": 111.15}, "sites": [["La", "2a", 0, 0, 0], ["Ni", "2c", 0, 0, 0.5], ["Cu", "2d", 0, 0.5, 0.5], ["Cu", "4e", 0.25, 0.25, 0], ["Cu", "8j", 0.1159, 0.3835, 0.2338], ["Cu", "8j", 0.1685, 0.1775, 0.3588]], "relaxed_in": "r²SCAN", "starting_structure": "a calculated one from the Alexandria database"}, "ground_state": {"method": "r²SCAN", "program": "dft", "energy_above_hull_meV_per_atom": 40, "magnetic_order": "none"}, "notes_on_the_results": {"notes": ["The free electrons' plasma energy is 4.19 eV (4.6 along c, 4.5 along b and 3.4 perpendicular to the bc plane). The plasmon is given for light polarised in the direction in which the crystal conducts best. With the transitions between bands, the lowest plasmon lies at 8.54 eV, where that polarisation's ε₁ rises through zero and ε₂, with the free electrons' part, is 2.0.", "For light polarised in the direction in which the crystal conducts best, the ε₂ of the transitions between bands is already over 1 at 0.3 eV, the lowest energy that is looked at, so no onset is given. A clear window, in which it stays under 1 just above the plasmon, is looked for only where the plasmon lies under 5 eV.", "At 633 nm, depending on the polarisation, the reflectance runs from 62 to 69%, a contrast of 7 points.", "The absorption of a small sphere of it in water has no strong, clear peak between 0.5 and 5 eV, but rises to 88 μm² per μm³ by 5 eV. The sphere's plasmon needs ε₁ near −3.5 and a small ε₂."]}, "run_times": {"this_property": ["r²SCAN single point with independent-particle optics (13 atoms, 375 k-points, 193 bands, k·p interpolation between the k-points): 73 s on 16 vCPUs (AMD EPYC)."]}}